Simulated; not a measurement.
{"formula": "Ca2Zn15Ga2", "space_group": "R-3m", "property": "orbital make-up of the electronic states", "method": {"name": "r²SCAN, with Löwdin's projections of the states", "program": "our DFT code", "known_error": "In our tests on 61 crystals, our DFT code and VASP agreed within 0.05 eV on a centre and 1 point on a share nine times in ten, but another choice of orbitals often changes a share by 10 to 60% of itself, and typically moves a centre by 0.1 eV, or by 0.3 for an early metal's d and 0.7 for a metal's p."}, "notes": ["Our DFT code projects the states on free atoms' orbitals, made orthogonal by Löwdin's method, and our own script averages over energy, so counts and shares are approximate.", "A shell's centre is the mean energy of the middle 80% of its filled states, over all its element's atoms, and its marks are the means around their 10% and 90% points. Its count includes its share of the bonds, so a formally empty shell has one too.", "In our tests against measurement (in arXiv:1505.05245 and arXiv:2007.11150), r²SCAN put the d states of Zn and Cd 1.6 to 3.2 eV too high.", "Energies are from the Fermi level, and states are counted down to −17 eV. A shell may have gaps between its marks, so its centre is a mean and needn't be a level. Weight in a distant band can pull a mark far out, and the centre too.", "Densities of states are of both spins, and are converged to about 5%, except beside narrow peaks and in dips. Those at the Fermi level are averaged over about 0.1 eV, so beside a steep edge they take in its tail.", "The empty d shell of Ca is projected on for the shares, and not for the counts.", "The d shell of Ca is wide enough to take in part of the neighbours' states, so its weight at the Fermi level can be too high."], "caution": "Some of these results are doubtful; see the notes after them.", "values": {"filled_shells": {"Zn 3d": {"electrons_per_atom": 10.0, "centre_eV": -7.82, "lower_mark_eV": -8.5, "upper_mark_eV": -7.3}, "Ga 4s": {"electrons_per_atom": 1.5, "centre_eV": -6.54, "lower_mark_eV": -10.3, "upper_mark_eV": -2.3}, "Ga 4p": {"electrons_per_atom": 3.3, "centre_eV": -3.71, "lower_mark_eV": -8.5, "upper_mark_eV": -0.8}}, "states_at_the_fermi_level_per_eV_per_atom": 0.22, "mean_states_per_eV_per_atom_in_ranges_from_the_fermi_level": {"−1.5 to 0 eV": 0.3, "−0.3 to 0 eV": 0.23, "0 to 0.3 eV": 0.19, "0 to 1.5 eV": 0.22}, "shares_at_the_fermi_level_percent": {"Ca 3d": 20, "Ga 4p": 12, "Zn 3d": 2, "Ga 4s": 2, "the rest": 64}, "states_at_the_fermi_level_per_eV_per_atom_of_its_element": {"Ca 3d": 0.43, "Zn 3d": 0.006, "Ga 4s": 0.034, "Ga 4p": 0.25}}, "structure": {"cell": {"a": 9.006, "c": 12.978}, "sites": [["Ca", "6c", 0, 0, 0.3365], ["Zn", "9d", 0.5, 0, 0.5], ["Zn", "18f", 0.3039, 0, 0], ["Zn", "18h", 0.1626, 0.8374, 0.4902], ["Ga", "6c", 0, 0, 0.0983]], "relaxed_in": "r²SCAN", "starting_structure": "a calculated one from the Alexandria database"}, "ground_state": {"method": "r²SCAN", "program": "our DFT code", "energy_above_hull_meV_per_atom": 38, "magnetic_order": "none"}, "notes_on_the_results": {"notes": ["Within 1.5 eV of the Fermi level the density of states, per eV and atom and averaged over about 0.1 eV, is highest (0.38) at −1.00 eV. Within 1.5 eV of the Fermi level it is lowest (0.18) at +0.20 eV.", "The rest of the states lies in shells that aren't named, such as most elements' outer s, or in no orbital, as between the atoms. At the Fermi level it is so large that the named shells are a poor description. Most metals' empty p shells aren't projected on, so their neighbours' counts and shares take in part of that weight."]}, "run_times": {"this_property": ["Our DFT code, r²SCAN single point with density of states, 2 runs (19 atoms, 6×6×6 k-mesh, 10×10×10 k-mesh for the density of states): 31 to 32 s each on 16 vCPUs (AMD EPYC).", "Of these, the runs added for the analysis of the shells (methods run: r²SCAN) used 8.5 vCPU-minutes.", "Of these, the runs added for the analysis of the Fermi level (methods run: r²SCAN) used 8.3 vCPU-minutes.", "A calculation may also rest on runs that weren't added for it."]}}